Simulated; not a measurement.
{"formula": "DyAl3(BO3)4", "space_group": "R32", "property": "phonon spectrum", "method": {"name": "harmonic phonons by finite displacements in r²SCAN", "program": "Our DFT code for the forces and phonopy 4.13 for the interpolation, with our own scripts for the force constants and sums", "known_error": "In our tests of r²SCAN on insulators without moments, the highest optical frequency at Γ, without any longitudinal shift, was typically 1.3% from the measured one (91 crystals) and the entropy at 298 K 1.2% (62), with nine in ten within about 6 and 4%, but one soft polar mode was 30% too low."}, "notes": ["The force constants are from frozen waves at 4 distinct wavevectors, on a superlattice that is at least 11 Å across.", "The LO–TO splitting is from Born charges and ε∞ found by perturbation theory in our DFT code with r²SCAN.", "The optical frequencies at Γ are without the shift of the longitudinal modes.", "The sums over the modes are given whether or not the crystal survives to each temperature, and leave out anharmonicity and thermal expansion.", "The sums also lack the part of the 4f electrons that are held in the core.", "An instability between the calculated wavevectors could be missed, as could a weak one to a uniform strain.", "The Debye temperature is that of a Debye spectrum with the same mean frequency, and can lie far from the usual one, which rests on the sound waves.", "The dispersion's lines are in the reciprocal axes of the conventional cell, and run from Γ up to the wave that doubles the primitive cell. A point with * is interpolated, which is least sure for the lowest branches, and can make a real mode imaginary. At ζ = 0 the longitudinal modes have their shift for that direction.", "Wavevectors q are in the reciprocal axes of the conventional cell. After ≡ comes the shortest equivalent one.", "Our tests of these vibrations against measurement had no crystal with a partly filled 4f shell in the core.", "The remaining notes are on the crystal's structure and ground state.", "Dy is calculated as trivalent, with its 4f electrons held in the core, so their moment and levels are left out. Its PAW file is pslibrary's, regenerated with an added f projector that was set by agreement with VASP.", "The gap in r²SCAN is usually too narrow, but the 4f levels that are left out, above all Pr's and Tb's, can really lie inside a wide gap, and make the real one narrower still."], "values": {"has_imaginary_modes": false, "highest_frequency_cm-1": 1468, "optical_frequencies_at_gamma_cm-1": [69, 104, 104, 220, 229, 229, 243, 260, 260, 263, 294, 304, 304, 328, 339, 339, 376, 376, 383, 392, 401, 401, 422, 422, 458, 483, 483, 491, 494, 494, 532, 532, 559, 613, 613, 665, 674, 676, 676, 680, 707, 707, 758, 758, 771, 971, 996, 996, 1023, 1261, 1261, 1296, 1296, 1307, 1335, 1351, 1351], "highest_longitudinal_frequency_at_gamma_cm-1": 1468, "frequencies_at_zone_boundary_cm-1": {"q = (1/2, 0, 1/2)": [63, 81, 130, 164, 170, 177, 211, 222, 242, 254, 269, 272, 290, 302, 305, 323, 324, 332, 341, 352, 366, 387, 391, 404, 407, 419, 424, 458, 472, 484, 491, 499, 505, 515, 523, 547, 617, 635, 652, 665, 681, 691, 701, 709, 741, 741, 763, 801, 973, 1003, 1014, 1016, 1261, 1264, 1290, 1308, 1321, 1347, 1363, 1399], "q = (0, 1/2, 1) ≡ (1/2, 1/2, 0)": [66, 101, 115, 135, 200, 203, 220, 239, 255, 269, 277, 285, 288, 305, 307, 324, 337, 342, 356, 365, 370, 378, 392, 406, 415, 427, 433, 440, 458, 478, 479, 489, 492, 504, 515, 537, 632, 635, 648, 673, 683, 683, 703, 709, 718, 750, 775, 784, 988, 1006, 1008, 1024, 1232, 1249, 1274, 1313, 1334, 1348, 1361, 1464], "q = (0, 0, 3/2) ≡ (0, 1, 1/2)": [102, 113, 113, 190, 190, 205, 205, 214, 278, 278, 278, 287, 287, 287, 316, 316, 357, 361, 361, 366, 377, 377, 382, 409, 409, 414, 434, 440, 440, 455, 486, 486, 501, 533, 538, 538, 627, 627, 656, 673, 673, 690, 716, 716, 725, 725, 771, 776, 983, 1017, 1017, 1027, 1230, 1230, 1243, 1302, 1302, 1404, 1419, 1419]}, "dispersion_cm-1": {"(ζ, 0, 0)": {"ζ = 0": [0, 0, 0, 69, 104, 119, 219, 229, 229, 243, 260, 260, 263, 294, 304, 305, 328, 339, 345, 376, 383, 387, 392, 401, 403, 422, 424, 458, 483, 483, 491, 494, 529, 532, 559, 604, 613, 631, 665, 674, 676, 677, 680, 707, 712, 758, 768, 771, 971, 996, 998, 1023, 1261, 1287, 1296, 1307, 1318, 1335, 1351, 1468], "ζ = 3/4*": [92, 105, 107, 122, 192, 208, 219, 237, 240, 259, 278, 286, 292, 304, 318, 334, 336, 345, 348, 359, 370, 382, 387, 402, 420, 429, 435, 444, 456, 472, 475, 477, 501, 512, 529, 548, 611, 632, 641, 672, 684, 694, 703, 712, 722, 752, 762, 797, 980, 1007, 1014, 1023, 1235, 1249, 1265, 1309, 1318, 1354, 1388, 1455], "ζ = 3/2": [66, 101, 115, 135, 200, 203, 220, 239, 255, 269, 277, 285, 288, 305, 307, 324, 337, 342, 356, 365, 370, 378, 392, 406, 415, 427, 433, 440, 458, 478, 479, 489, 492, 504, 515, 537, 632, 635, 648, 673, 683, 683, 703, 709, 718, 750, 775, 784, 988, 1006, 1008, 1024, 1232, 1249, 1274, 1313, 1334, 1348, 1361, 1464]}, "(ζ, ζ, 0)": {"ζ = 0": [0, 0, 0, 69, 104, 119, 219, 229, 229, 243, 260, 260, 263, 294, 304, 305, 328, 339, 345, 376, 383, 387, 392, 401, 403, 422, 424, 458, 483, 483, 491, 494, 529, 532, 559, 604, 613, 631, 665, 674, 676, 677, 680, 707, 712, 758, 768, 771, 971, 996, 998, 1023, 1261, 1287, 1296, 1307, 1318, 1335, 1351, 1468], "ζ = 1/3*": [58, 91, 106, 123, 169, 196, 225, 248, 253, 257, 270, 276, 282, 305, 307, 323, 328, 345, 349, 357, 370, 387, 394, 397, 410, 421, 440, 442, 461, 465, 477, 495, 509, 510, 537, 556, 628, 633, 653, 673, 682, 682, 693, 711, 716, 752, 772, 780, 980, 1004, 1015, 1019, 1245, 1253, 1280, 1312, 1334, 1341, 1359, 1465], "ζ = 1/2": [66, 101, 115, 135, 200, 203, 220, 239, 255, 269, 277, 285, 288, 305, 307, 324, 337, 342, 356, 365, 370, 378, 392, 406, 415, 427, 433, 440, 458, 478, 479, 489, 492, 504, 515, 537, 632, 635, 648, 673, 683, 683, 703, 709, 718, 750, 775, 784, 988, 1006, 1008, 1024, 1232, 1249, 1274, 1313, 1334, 1348, 1361, 1464]}, "(0, 0, ζ)": {"ζ = 0": [0, 0, 0, 88, 104, 104, 220, 229, 229, 244, 260, 260, 263, 304, 304, 309, 331, 339, 339, 376, 376, 392, 401, 401, 417, 422, 422, 474, 483, 483, 494, 494, 517, 532, 532, 559, 613, 613, 666, 674, 676, 676, 707, 707, 746, 758, 758, 859, 971, 996, 996, 1023, 1261, 1261, 1296, 1296, 1307, 1336, 1351, 1351], "ζ = 3/4*": [99, 108, 115, 117, 181, 202, 225, 243, 255, 258, 258, 276, 279, 301, 311, 315, 324, 342, 347, 355, 365, 386, 390, 411, 414, 431, 449, 450, 467, 476, 483, 494, 497, 500, 522, 536, 595, 633, 634, 675, 682, 702, 706, 714, 728, 753, 758, 825, 977, 1002, 1009, 1023, 1236, 1253, 1273, 1311, 1320, 1337, 1385, 1429], "ζ = 3/2": [102, 113, 113, 190, 190, 205, 205, 214, 278, 278, 278, 287, 287, 287, 316, 316, 357, 361, 361, 366, 377, 377, 382, 409, 409, 414, 434, 440, 440, 455, 486, 486, 501, 533, 538, 538, 627, 627, 656, 673, 673, 690, 716, 716, 725, 725, 771, 776, 983, 1017, 1017, 1027, 1230, 1230, 1243, 1302, 1302, 1404, 1419, 1419]}}, "density_of_states": {"bin_width_cm-1": 100, "percent_of_modes": [3, 6, 14, 16, 15, 7, 10, 9, 0, 2, 5, 0, 5, 7, 2]}, "mean_frequency_cm-1": 585, "mean_frequency_by_element_cm-1": {"Dy": 124, "Al": 421, "B": 919, "O": 554}, "debye_temperature_of_the_mean_frequency_K": 1123, "widest_gap_cm-1": 199, "branch_groups": [{"branches": 48, "range_cm-1": [0, 859], "kinetic_energy_percent": {"O": 62, "Al": 19, "B": 13}}, {"branches": 1, "range_cm-1": [971, 988], "kinetic_energy_percent": {"O": 97}}, {"branches": 3, "range_cm-1": [996, 1027], "kinetic_energy_percent": {"O": 98}}, {"branches": 8, "range_cm-1": [1226, 1468], "kinetic_energy_percent": {"B": 71, "O": 28}}], "zero_point_energy_meV_per_atom": 108.9, "vibrational_free_energy_meV_per_atom": {"50 K": 109, "100 K": 108, "200 K": 104, "298 K": 94, "600 K": 37, "1000 K": -89}, "vibrational_entropy_J_per_K_mol_atoms": {"50 K": 0.5, "100 K": 2.1, "200 K": 6.9, "298 K": 11.8, "600 K": 24.2, "1000 K": 35.5}, "isochoric_heat_capacity_J_per_K_mol_atoms": {"50 K": 1.1, "100 K": 4.0, "200 K": 10.3, "298 K": 14.5, "600 K": 20.6, "1000 K": 23.1}, "isochoric_specific_heat_at_298_K_J_per_g_K": 0.606, "mean_on_site_force_constant_N_per_m": {"Dy": 220, "Al": 320, "B": 645, "O": 382}, "rms_displacement_along_one_axis_at_298_K_Å": {"Dy": 0.071, "Al": 0.059, "B": 0.063, "O": 0.072}, "rms_displacement_along_one_axis_at_0_K_Å": {"Dy": 0.032, "Al": 0.042, "B": 0.049, "O": 0.052}, "rms_displacement_by_axis_at_298_K_Å": {"Dy": {"c": 0.07, "perpendicular to c": 0.072}, "Al": {"c": 0.061, "perpendicular to c": 0.057}, "B": {"c": 0.07, "perpendicular to c": 0.059}, "O": {"c": 0.079, "perpendicular to c": 0.068}}}, "structure": {"cell": {"a": 9.283, "c": 7.219}, "sites": [["Dy", "3a", 0, 0, 0], ["Al", "9d", 0.5557, 0, 0], ["B", "3b", 0, 0, 0.5], ["B", "9e", 0.4431, 0, 0.5], ["O", "9e", 0.5914, 0, 0.5], ["O", "9e", 0.8512, 0, 0.5], ["O", "18f", 0.0331, 0.2169, 0.1879]], "relaxed_in": "r²SCAN", "starting_structure": "a measured one from the Crystallography Open Database"}, "ground_state": {"method": "r²SCAN", "program": "our DFT code", "energy_above_hull_meV_per_atom": 0, "magnetic_order_without_4f_moments": "none"}, "notes_on_the_results": {"notes": ["The zone's boundary is listed only where a wave doubles the cell. The softest mode there has 77% of its kinetic energy on Dy and 17% on O. Dy moves furthest."]}, "run_times": {"this_property": ["Our DFT code, r²SCAN single point, 27 runs (20 atoms, 4×4×4 k-mesh): 11 to 22 s each on 4 vCPUs (AMD EPYC), summing to 8.3 min.", "Our DFT code, r²SCAN single point, 75 runs (40 atoms, 32 k-points): 10 to 27 s each on 16 vCPUs, summing to 17 min.", "Our DFT code, r²SCAN DFPT permittivity and Born charges with their ground state (20 atoms, 4×4×4 k-mesh): 50 s on 16 vCPUs (AMD EPYC).", "phonopy, phonon spectrum and thermal properties from given force constants (20 atoms): 4 s on 4 vCPUs (AMD EPYC).", "phonopy, phonon density of states from given force constants (20 atoms): 2 s on 4 vCPUs (AMD EPYC).", "phonopy, phonon dispersion from given force constants (20 atoms): 2 s on 4 vCPUs (AMD EPYC).", "Together these used 5.2 vCPU-hours."]}}